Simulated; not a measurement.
{"formula": "K2MnCrCl6", "space_group": "I4/m", "property": "refractive index and optical absorption", "method": {"name": "r²SCAN+U+rVV10 by independent particles, moved to HSE06's gap, without excitons, local fields, phonons or spin–orbit coupling", "program": "dft", "known_error": "We have no test on magnets, and in our tests on 54 other crystals with direct gaps over 1.2 eV, it missed the refractive index measured below the gap by 3% on average."}, "notes": ["The onsets share the error of HSE06's gap. In our tests on 44 magnetic insulators of 3d metals, HSE06 missed the measured gap, mostly an edge of absorption, by 0.7 eV on average, and was usually too wide.", "The remaining notes are on the crystal's structure and ground state.", "In our tests on five chlorides and bromides, the gap in r²SCAN with a U was up to 1.5 eV too narrow.", "r²SCAN+U+rVV10 can choose the wrong magnetic order, or give one to a crystal that really has none."], "caution": "Some of these results are doubtful; see the notes after them.", "values": {"refractive_index_at_long_wavelengths": 1.73, "electronic_permittivity": 3.01, "refractive_index_at_589_nm": 1.76, "refractive_index_at_589_nm_by_polarisation": {"across c": 1.77, "along c": 1.75}, "birefringence_at_long_wavelengths": 0.022, "birefringence_at_589_nm": 0.026, "abbe_number": 36, "onset_of_direct_absorption_at_1_per_μm_eV": 4.62, "onset_above_band_gap_eV": 1.52, "onset_of_direct_absorption_at_10_per_μm_eV": 4.84, "direct_absorption_at_589_nm_per_μm": 0, "efficiency_of_an_ideal_solar_cell_0.5_μm_thick_by_direct_absorption_percent": 0.3}, "structure": {"cell": {"a": 6.779, "c": 10.567}, "sites": [["K", "4d", 0, 0.5, 0.25], ["Mn", "2a", 0, 0, 0], ["Cr", "2b", 0, 0, 0.5], ["Cl", "4e", 0, 0, 0.2355], ["Cl", "8h", 0.1956, 0.3198, 0]], "relaxed_in": "r²SCAN+U+rVV10 (U = 1.7 eV on Mn and 1 eV on Cr)", "starting_structure": "a calculated one from the Alexandria database"}, "ground_state": {"method": "r²SCAN+U+rVV10", "program": "dft", "energy_above_hull_meV_per_atom": 19, "magnetic_order": "antiferromagnetic"}, "notes_on_the_results": {"notes": ["Every transition is moved up by 1.59 eV, which makes the least direct gap 3.15 eV, as in HSE06. The band gap in HSE06 is 3.10 eV, and without phonons nothing is absorbed between the two.", "The transition across r²SCAN+U+rVV10's least direct gap is forbidden or nearly so: its Kane energy 2|p|²/m is under 0.01 eV. The first transition at that point whose mean Kane energy is 1 eV or more lies 2.74 eV higher.", "Direct absorption that is under 1 per μm, but can still matter in a thick piece, begins at the least direct gap of 3.15 eV.", "Some polarisation reaches 1 per μm at 4.59 eV, and at 5.09 eV all of them do, a spread of 0.50 eV. By axis, it is first reached at 4.59 eV across c and 5.09 eV along c.", "Up to 10 eV, the mean ε₂, smoothed by 0.1 eV, has peaks of 1.6 at 5.0 eV, 1.0 at 5.9 eV, 0.69 at 6.6 eV and 2.5 at 7.6 eV.", "Sunlight (AM1.5G) offers 1.3 mA/cm² above the band gap of 3.10 eV, of which a film 500 nm thick on a mirror, with no reflection at its front, absorbs 0.1. With only the radiative loss of a perfect absorber with that gap, a film's efficiency would be 0.3%. That is as uncertain as the absorption near the edge.", "The shift exceeds the gap that it corrects, so the strength of the absorption near the edge is uncertain. Where that absorption is strong, the index is uncertain too, even at long wavelengths. In a magnet one shift for all transitions is crude, and those within an ion's own shell, which colour many such crystals, are missing."]}, "run_times": {"this_property": ["HSE06 single point with band energies (20 atoms, 18 k-points, bands at 4 k-points, spin-polarised): 50 s on 16 vCPUs (Intel Xeon).", "r²SCAN+U+rVV10 single point with independent-particle optics (20 atoms, 100 k-points, 50-point k-mesh for the optics, 198 bands, k·p interpolation between the k-points, spin-polarised): 32 s on 16 vCPUs (AMD EPYC).", "r²SCAN+U+rVV10 single point with independent-particle optics (20 atoms, 100 k-points, 1 k-point for the optics, 55 empty bands, spin-polarised): 18 s on 16 vCPUs (AMD EPYC).", "Together these used 27 vCPU-minutes."]}}